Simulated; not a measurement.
{"formula": "Cu5Au4", "space_group": "P-1", "property": "orbital make-up of the electronic states", "method": {"name": "r²SCAN, with Löwdin's projections of the states", "program": "our DFT code", "known_error": "In our tests on 61 crystals, our DFT code and VASP agreed within 0.05 eV on a centre and 1 point on a share nine times in ten, but another choice of orbitals often changes a share by 10 to 60% of itself, and typically moves a centre by 0.1 eV, or by 0.3 for an early metal's d and 0.7 for a metal's p."}, "notes": ["Our DFT code projects the states on free atoms' orbitals, made orthogonal by Löwdin's method, and our own script averages over energy, so counts and shares are approximate.", "A shell's centre is the mean energy of the middle 80% of its filled states, over all its element's atoms, and its marks are the means around their 10% and 90% points. Its count includes its share of the bonds, so a formally empty shell has one too.", "Energies are from the Fermi level, and states are counted down to −12 eV. A shell may have gaps between its marks, so its centre is a mean and needn't be a level. Weight in a distant band can pull a mark far out, and the centre too.", "Densities of states are of both spins, and are converged to about 5%, except beside narrow peaks and in dips. Those at the Fermi level are averaged over about 0.1 eV, so beside a steep edge they take in its tail.", "These states are calculated without spin–orbit coupling, which would split Au 5d."], "caution": "Some of these results are doubtful; see the notes after them.", "values": {"filled_shells": {"Cu 3d": {"electrons_per_atom": 9.8, "centre_eV": -2.57, "lower_mark_eV": -4.3, "upper_mark_eV": -1.7}, "Au 5d": {"electrons_per_atom": 9.7, "centre_eV": -4.85, "lower_mark_eV": -6.6, "upper_mark_eV": -2.3}}, "states_at_the_fermi_level_per_eV_per_atom": 0.28, "mean_states_per_eV_per_atom_in_ranges_from_the_fermi_level": {"−1.5 to 0 eV": 0.32, "−0.3 to 0 eV": 0.29, "0 to 0.3 eV": 0.28, "0 to 1.5 eV": 0.26}, "shares_at_the_fermi_level_percent": {"Cu 3d": 20, "Au 5d": 13, "the rest": 67}, "states_at_the_fermi_level_per_eV_per_atom_of_its_element": {"Cu 3d": 0.1, "Au 5d": 0.085}}, "structure": {"cell": {"a": 4.637, "b": 4.822, "c": 6.069, "alpha": 74.8, "beta": 83.36, "gamma": 81.81}, "sites": [["Cu", "1a", 0, 0, 0], ["Cu", "2i", 0.1106, 0.5605, 0.7874], ["Cu", "2i", 0.225, 0.1014, 0.5596], ["Au", "2i", 0.2995, 0.6663, 0.3511], ["Au", "2i", 0.4386, 0.2204, 0.1186]], "relaxed_in": "r²SCAN", "starting_structure": "a calculated one from the Alexandria database"}, "ground_state": {"method": "r²SCAN", "program": "our DFT code", "energy_above_hull_meV_per_atom": 40, "magnetic_order": "none"}, "notes_on_the_results": {"notes": ["Within 1.5 eV of the Fermi level the density of states, per eV and atom and averaged over about 0.1 eV, is highest (0.66) at the lower end of that range. Within 1.5 eV of the Fermi level it is lowest (0.24) at +1.00 eV.", "The rest of the states lies in shells that aren't named, such as most elements' outer s, or in no orbital, as between the atoms. At the Fermi level it is so large that the named shells are a poor description. Most metals' empty p shells aren't projected on, so their neighbours' counts and shares take in part of that weight.", "The remaining notes are on the crystal's structure and ground state.", "Another structure of this formula, one from Alexandria in space group I4/mmm, lies 30 meV per atom below the crystal."]}, "run_times": {"this_property": ["Our DFT code, r²SCAN single point with density of states (9 atoms, 384 k-points, 2,156-point k-mesh for the density of states): 1.9 min on 16 vCPUs (Intel Xeon)."]}}